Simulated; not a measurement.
{"step": "Si2H6* → 2 SiH3*", "covered_by": "CH3*, 12 in the cell, or 7.8 a nm²", "face": "NbSi₂(10-12)", "about": "Part of a network of reactions for the thermal atomic layer deposition of NbSi2 on itself. The slab was cut from the crystal at rev-vdW-DF2's lattice (a = 4.810, c = 6.607 Å), and is 7.6 Å thick, with its lowest 52% of atoms held and Si outermost. In rev-vdW-DF2 it had the lowest surface energy, by only 1 to 3%, of 24 endings of 6 low-index faces that aren't polar, each in its smallest cell, at chemical potentials midway between those of the film's equilibria with its two neighbouring solids. In rev-vdW-DF2's tests of this slab with Cl, CO and an adatom, a finer k-mesh than the energies' moved an energy of adsorption by up to 0.006 eV (0.5%), a wider cell (where the site was the same) by 0.01 eV (1.0%), and more held layers by 0.03 eV (2.5%), where the percentages are of those energies' mean size.", "method": "Plane-wave PAW DFT in our DFT code. rev-vdW-DF2 made the structures and vibrations, from starts that learned potentials proposed, and r²SCAN+rVV10, optB88-vdW and RPBE are single points on those structures. optB88-vdW is close kin to rev-vdW-DF2, so their agreement shows little. RPBE has no dispersion, so it binds large fragments too weakly, to the slab and to each other. A star marks what is adsorbed. Energies are electronic, with no zero-point energy unless they say so. PET-MAD ran with D3 dispersion. The slab is Nb27Si60, with its lowest 45 atoms held, in a cell of 1.53 nm² by 27.5 Å, with a dipole correction. Its k-mesh is 2×2 shifted for structures and 3×3 shifted for energies, which are extrapolated from a Gaussian smearing of 0.2 eV. Each energy had a search for lower electronic states. rev-vdW-DF2's also tested for a magnet, and the other methods have spin only where it found one. In a bond or a structure the slab's atoms are marked (s) and the layer's (l), and z is from the slab's highest atom under the layer alone. Atoms count as bonded within 1.22 times the sum of their covalent radii plus 0.1 Å, and hollows of different stacking aren't told apart. Wavenumbers are with the slab held still, so by the reduced mass the stretch of a bond to one of its atoms is too low, by up to about half where that atom is much the lighter. The layer is held still too, so the stretch of a heavy atom's bond to one of its light atoms can be several times too low. The layer's copies are spectators, and whatever the equation names is added to them. Every structure has that same count, which stay whole on the slab but are arranged anew, and its energy is taken against the layer alone, as its own search arranged it, which needn't be the lowest way. What is added can squeeze the spectators into the rest of a small cell, which can cost more than on a wide face at this coverage. Only a metal atom that is added, bare or in a complex, may bond to spectators, and not if one of its ligands is their like. Any other bond to one counts as another species, and so as another step. Whether such a layer would form, or last at a process's temperature, isn't tested here. Each reactant and product is at its lowest found, in a cell of its own with the whole layer. But Si2H6* was sought by landing the free molecule, so a lower form may lie behind a barrier. A path may pass through such a form, and the values still count from the given one.", "the_layer_alone_in_rev-vdW-DF2": {"copies_by_their_bonds": {"C to 1 Si": 6, "C to 1 Nb and 1 Si; H to 1 Nb": 5, "C to 1 Nb": 1}, "it_rebuilds_the_face": "It moves atoms of the slab by up to about 1.5 Å."}, "search": "The learned potential PET-MAD began 18 scans and 40 guesses with the bonds half made, tried tops in 112 further arrangements of the spectators, and refined the lowest.", "known_errors": ["Against 15 barriers of small molecules on Ru, Rh, Ir and NiAl, derived from measurements (three are those of functionals that match molecular beams, one of them RPBE), the mean absolute error was 0.41 eV (46% of the mean size) in rev-vdW-DF2, 0.50 (55%) in r²SCAN+rVV10, 0.35 (39%) in optB88-vdW and 0.16 (18%) in RPBE. On average rev-vdW-DF2 put the 7 from the gas 0.56 eV (77%) too low, the 5 splittings on the surface 0.29 eV (31%) too low and the 3 recombinations 0.28 eV (22%) too high. In rev-vdW-DF2, 29 differences between them of over 0.2 eV (0.87 on average) were 58% off, and 86% had the right sign. So rev-vdW-DF2 missed our pass mark (0.2 eV and 25%, with differences under 50% off and 85% right in sign). RPBE met it. Trends between faces are barely tested. No measured case had a halogen, a precursor or a large ligand, or was on Mo or a silicide.", "That check is of clean faces. Among spectators only two values were checked, water's binding among O on Ru and CO's barrier to burning among O on Rh (with 0.44 of a layer, against the measured 0.5), and the mean absolute error was 0.18 eV (20% of the mean size) in rev-vdW-DF2, 0.33 (37%) in r²SCAN+rVV10, 0.18 (21%) in optB88-vdW and 0.27 (30%) in RPBE. These are too few for a pass.", "A lower arrangement may exist. A fragment that is no step's reactant has seldom had such a start.", "Of 161 random states and tops on covered faces, a search twice as long from another seed found one lower by over 0.1 eV for 29 (18%), by 1.12 eV at most, and only a higher one for 25. It found one for 1 of the 2 that had none.", "In 14 random cases with no spin in the narrower cells, VASP's r²SCAN+rVV10 gave the saddles' heights over their two ends within 0.008 eV of this program's on average (1.0% of their mean size), and 0.04 eV at worst."], "outcome": "Its barrier is unknown, which doesn't show that the step is slow. At the top that was found, a spectator had reacted or been pushed off, or an atom of the slab had left its site. That may mean that the layer leaves it no room or reacts with it, or only that the search failed.", "reaction_energy_eV": {"covered": {"rev-vdW-DF2": -0.62, "r²SCAN+rVV10": -0.61, "optB88-vdW": -0.17, "RPBE": 0.44, "range": "1.06 eV, 230% of their mean size (0.45 eV without RPBE)", "signs": "differ, but only by RPBE's"}, "clean": {"rev-vdW-DF2": -0.96, "r²SCAN+rVV10": -1.08, "optB88-vdW": -1.01, "RPBE": -0.79}}, "notes": ["Si2H6* is bound differently on the clean face (Si to 2 Nb and 1 Si; H to 1 Nb (×2)), so the two faces' values are of unlike states."], "doubts": ["Some of these results are doubtful; see the notes after them."], "notes_on_the_results": {"doubts": ["Si2H6*, with the layer, moves an atom of the slab by about 1.44 Å, so it doesn't simply lie on the face as that was cut.", "In rev-vdW-DF2 2 of 5 starts of Si2H6* didn't stay as they were. The lowest of those moved an atom of the surface by 2.3 Å, 0.31 eV below the given state, which may be short-lived.", "On PET-MAD 21 of 112 starts of Si2H6* broke up, so it may split where it reaches the slab, as most of those starts put it in a ready hole in the layer. Its state is only the lowest that stayed whole.", "In rev-vdW-DF2 2 of 4 starts of Si2H6* on the clean face didn't stay as they were. The lowest of those became SiH3SiH2* + H*, 0.05 eV above the given state, which may be short-lived.", "On PET-MAD 15 of 40 starts of Si2H6* on the clean face broke up, so it may split as it lands. Its state is only the lowest that stayed whole.", "SiH3*, with the layer, moves an atom of the slab by about 1.54 Å, so it doesn't simply lie on the face as that was cut."]}, "run_times": ["a search for a fragment's layers with the learned potential PET-MAD (167 atoms): 6,294 s on 16 vCPUs (AMD EPYC).", "anneals by molecular dynamics, and relaxations with a learned potential, and not DFT (135 atoms): 96 s on one shared H100.", "relaxations with a learned potential, and not DFT (135 atoms): 2 s on one shared H100.", "rev-vdW-DF2 relaxation of a slab in our DFT code, 4 runs (135 atoms): 147 to 368 s each on 16 vCPUs (AMD EPYC).", "rev-vdW-DF2 single point on a slab in our DFT code, with a search for lower electronic states, 3 runs (135 to 143 atoms): 59 to 379 s each on 16 vCPUs (AMD EPYC, Intel Xeon).", "a search for a fragment's poses with the learned potential PET-MAD (95 atoms): 325 s on 16 vCPUs (AMD EPYC).", "a search for a step's saddles with the learned potential PET-MAD, 2 runs (95 to 143 atoms): 657 to 3,083 s each on 16 vCPUs (AMD EPYC).", "a search for a fragment's poses among spectators with the learned potential PET-MAD (143 atoms): 1,988 s on 16 vCPUs (Intel Xeon).", "rev-vdW-DF2 search for a saddle and its ends in our DFT code, with the learned potential PET-MAD choosing the steps (143 atoms): 1,510 s on 16 vCPUs (AMD EPYC).", "r²SCAN+rVV10 single point on a slab in our DFT code, with a search for lower electronic states, 2 runs (135 to 143 atoms): 246 to 424 s each on 16 vCPUs (AMD EPYC, Intel Xeon).", "optB88-vdW single point on a slab in our DFT code, with a search for lower electronic states, 2 runs (135 to 143 atoms): 53 to 78 s each on 16 vCPUs (AMD EPYC).", "RPBE single point on a slab in our DFT code, with a search for lower electronic states, 2 runs (135 to 143 atoms): 64 to 89 s each on 16 vCPUs (AMD EPYC, Intel Xeon).", "rev-vdW-DF2 force constants of an adsorbate by finite differences in our DFT code, 2 runs (143 atoms): 325 to 341 s each on 16 vCPUs (AMD EPYC)."]}